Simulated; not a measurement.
{"formula": "C4H6S3", "space_group": "P2_1/c", "property": "spin–orbit splittings at the band edges", "method": {"name": "r²SCAN with spin–orbit coupling", "program": "dft", "known_error": "In our tests on 11 semiconductors with no atom heavier than tellurium, r²SCAN's split-off energies were typically 5% under the measured ones (in Carrier and Wei, arXiv:cond-mat/0403409), while its gaps are usually too narrow, and its spin splittings have had only one test against measurement (Sakano et al., arXiv:1205.3005)."}, "notes": ["The bands, and so the gap, were made self-consistent with spin–orbit coupling, with no atom moved.", "The crystal has an inversion, which with time reversal keeps every level twofold, so no band's spins are split.", "Coordinates of k are in the reciprocal axes of the conventional cell.", "The remaining notes are on the crystal's structure and ground state.", "In a crystal of molecules, the gap in r²SCAN+rVV10 was typically 35 to 45% narrower than by G₀W₀ in our tests."], "structure": {"cell": {"a": 5.894, "b": 10.232, "c": 11.877, "beta": 120.34}, "sites": [["C", "4e", 0.0033, 0.0209, 0.2988], ["C", "4e", 0.1672, 0.0632, 0.24], ["C", "4e", 0.2102, 0.545, 0.6662], ["C", "4e", 0.3665, 0.6937, 0.8975], ["H", "4e", 0.0326, 0.6024, 0.1529], ["H", "4e", 0.0248, 0.5885, 0.5921], ["H", "4e", 0.0611, 0.1418, 0.1705], ["H", "4e", 0.1865, 0.0185, 0.7754], ["H", "4e", 0.314, 0.5086, 0.6181], ["H", "4e", 0.3543, 0.1041, 0.315], ["S", "4e", 0.1609, 0.6007, 0.9281], ["S", "4e", 0.4202, 0.6766, 0.769], ["S", "4e", 0.4673, 0.1869, -0.0034]], "relaxed_in": "r²SCAN+rVV10", "starting_structure": "a measured one from the Crystallography Open Database"}, "values": {"r²SCAN_gap_without_the_coupling_eV": 2.57, "r²SCAN_gap_with_the_coupling_eV": 2.57, "valence_top_at": "near k = (0, 0, 0.25)", "conduction_bottom_at": "zone-boundary point k = (0.5, 0, −1)", "valence_spin_splitting_meV": 0, "valence_spin_splitting_coefficient_α_eV_Å": 0, "conduction_spin_splitting_meV": 0, "conduction_spin_splitting_coefficient_α_eV_Å": 0}, "ground_state": {"method": "r²SCAN+rVV10", "program": "dft", "energy_above_hull_meV_per_atom": 113, "magnetic_order": "none"}, "notes_on_the_results": {"notes": ["Without the coupling, neither edge is a threefold level that lies clear of the other bands, so no split-off energy is given."]}, "run_times": {"this_property": ["r²SCAN single point, 2 runs (52 atoms): 7 s (16 k-points) and 11 s (72 k-points) on 16 vCPUs.", "r²SCAN single point with band energies, 2 runs (52 atoms, 16 k-points): 12 s (bands at 54 k-points) and 21 s (bands at 70 k-points) on 16 vCPUs (AMD EPYC).", "r²SCAN+SOC single point with band energies (52 atoms, 16 k-points, with a search for the band edges over many further k-points): 23 s on 16 vCPUs (AMD EPYC).", "Together these used 20 vCPU-minutes."]}}